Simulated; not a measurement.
{"formula": "NbRuSi", "space_group": "Pnma", "property": "Mössbauer parameters", "of": {"nucleus": "99Ru"}, "method": {"name": "r²SCAN", "program": "dft", "known_error": "In our tests its isomer shifts missed 11 measured ones by 0.06 mm/s on average, of a range of 1.9."}, "notes": ["The parameters are for atoms at rest. Velocities are for the γ ray of 89.4 keV. The coupling is eQVzz, for the excited level's tabulated quadrupole moment Q of +231 mb (Stone, IAEA, INDC(NDS)-0833, 2021).", "The isomer shift is against Ru metal, from the density at the nucleus by a straight line that is fitted to the measured shifts of 11 sites. Four of those are complex ions, which we calculated in salts of our own choice. We haven't compared this nucleus's calculated couplings with measured ones."], "structure": {"cell": {"a": 6.345, "b": 3.843, "c": 7.255}, "sites": [["Nb", "4c", 0.0194, 0.25, 0.183], ["Ru", "4c", 0.1509, 0.25, 0.5635], ["Si", "4c", 0.2751, 0.25, 0.8791]], "relaxed_in": "r²SCAN", "starting_structure": "a calculated one from the Open Quantum Materials Database"}, "values": {"sites": {"Ru": {"isomer_shift_mm_per_s": -0.17, "quadrupole_coupling_mm_per_s": 0.12, "Vzz_1e21_V_per_m2": 1.49, "asymmetry": 0.03, "Vzz_axis": "at 67° to its shortest bond (to Si)"}}}, "ground_state": {"method": "r²SCAN", "program": "dft", "energy_above_hull_meV_per_atom": 0, "magnetic_order": "none"}, "notes_on_the_results": {"notes": ["By Löwdin's projections, Ru's d orbitals hold 7.43 electrons, and dxy + dx²−y² − (dxz + dyz)/2 − dz² is +0.07, with z along the axis of Vzz. These counts move charge from anions to cations, so they compare only between sites with like neighbours, and to about 0.03 electron. A positive imbalance makes Vzz more positive, but uneven p orbitals, which aren't counted, often outweigh it."]}, "run_times": {"this_property": ["r²SCAN single point with electric field gradients (12 atoms, 1,008 k-points): 12 s on 16 vCPUs (AMD EPYC).", "r²SCAN single point with electric field gradients (12 atoms, 500 k-points): 20 s on 4 vCPUs (AMD EPYC).", "r²SCAN single point (12 atoms, 500 k-points): 41 s on 4 vCPUs (AMD EPYC).", "Together these used 7.3 vCPU-minutes."]}}